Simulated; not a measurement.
{"formula": "Y2(CO3)3", "space_group": "I2_13", "property": "point defect", "of": {"defect": "La on Y's site"}, "method": {"name": "HSE06 supercell at one k-point, with the atoms held where r²SCAN left them after a search in PBEsol, and corrected for its size", "program": "VASP 6.6.1, with our DFT code for the band gap and the permittivities, and pydefect 0.10.1 for the correction"}, "notes": ["An electron that might trap itself beside it wasn't sought.", "The remaining notes are on the crystal's structure and ground state.", "The gap in r²SCAN is typically 20 to 30% too narrow, by our tests."], "caution": "Some of these results are doubtful; see the notes after them.", "structure": {"cell": {"a": 9.12}, "sites": [["Y", "8a", 0.0281, 0.0281, 0.0281], ["C", "12b", 0.3371, 0, 0.25], ["O", "12b", 0.4778, 0, 0.25], ["O", "24c", 0.0032, 0.3723, 0.2694]], "relaxed_in": "r²SCAN", "starting_structure": "a guess, made by putting other elements into another crystal's structure, and relaxing or resizing it with learned potentials"}, "values": {"stable_charges": null, "transition_levels": null}, "ground_state": {"method": "r²SCAN", "program": "our DFT code", "energy_above_hull_meV_per_atom": 0, "magnetic_order": "none"}, "notes_on_the_results": {"notes": ["Charges from +2 to −4 were calculated, in a supercell of 112 atoms whose images lie 12.9 Å apart. There, at one mean-value k-point, away from Γ, VASP relaxed 25 defect structures with PBEsol, and then, with r²SCAN, the best at each charge that the defect held. A relaxation stops, often at its first step in the second functional, once it is predicted to gain under 4 meV more in the first or 8 meV in the second, and that gain is counted. One that runs out of steps may have up to 50 meV left. The size correction (after Kumagai and Oba) uses a static permittivity of 7.4.", "VASP then ran HSE06 on six of the defect's structures and on the perfect cell, with the atoms held. Those are the states that were stable in r²SCAN or might become so, with any other spin that lay lowest in PBEsol but that neither of the two could hold, and the hybrid hasn't tested any other charge. The valence-band top is the perfect cell's highest level, moved by r²SCAN's step from its k-point to the true top, and the gap of 7.7 eV is HSE06's by our DFT code.", "Its levels in HSE06 aren't settled, since the study in r²SCAN, with self-interaction taken out, traps a hole on it, and the hybrid binds it less than that study does, and by under 0.6 eV if at all, on a structure from that study.", "Counting from the valence-band top, the study from r²SCAN's energies, in the same gap, has (+1/0) at 1.45 eV; (0/−2) at 6.45 eV; (−2/−3) at 6.95 eV. That study's energy at a charge of +1 isn't plain r²SCAN's, whose self-interaction tends to spread a carrier. The trapped hole's energy is taken from its orbital, as calculated in the same structure without that carrier. Not all of that study's levels are settled.", "These further numbers aren't settled. By HSE06's own states, at +1, 0, −1, −2, −3 and −4, (+1/0) lies 0.37 eV above the valence-band top, (0/−2) lies 1.09 eV below the conduction-band bottom and (−2/−3) lies 0.59 eV below the conduction-band bottom."], "on_the_method": {"known_error": "This sort of defect wasn't checked systematically, but donors' levels deeper than 0.1 eV were 0.3 eV from measured ones on average, and anion vacancies' 0.5 eV."}}, "run_times": {"this_property": ["Our DFT code, r²SCAN single point (28 atoms, 3×3×3 k-mesh): 11 s on 4 vCPUs (AMD EPYC).", "Our DFT code, HSE06 single point with band energies (28 atoms, 3×3×3 k-mesh, bands at 3 k-points): 75 s on 16 vCPUs (AMD EPYC).", "Our DFT code, r²SCAN single point with band energies (28 atoms, 4×4×4 k-mesh, bands at 4 k-points): 17 s on 4 vCPUs (AMD EPYC).", "Our DFT code, r²SCAN DFPT Γ-point phonons, permittivity and Born charges with their ground state (28 atoms, 3×3×3 k-mesh, further k-points of its own for the field's response): 43 s on 16 vCPUs (AMD EPYC).", "pydefect, finite-size charge corrections, 38 runs: 2 to 3 s each on 4 vCPUs, summing to 84 s.", "Its runs, timed or not, include those on the perfect crystal, and the semilocal search for the defect's structures."]}}